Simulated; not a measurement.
{"formula": "Mg2HfPd3", "space_group": "P4/mmm", "property": "Bader charges", "method": {"name": "r²SCAN, with Bader's analysis of the density", "program": "our DFT code", "known_error": "In our tests on over 100 crystals, our DFT code's and VASP's mean charges of an element differed by 0.01 e in the median, and by about 0.3 e at most, in perchlorates, where our DFT code's match a calculation with all the electrons."}, "notes": ["Sites are numbered by element in the order of the structure's list, and are given only where an element's atoms differ by 0.05 e or more.", "A Bader charge is not an oxidation state: in a salt it's usually smaller, and in an alloy it also counts how the atoms share the space.", "Our own script averages the atoms' charges, and gives any maximum of the density on a bond between two like atoms of a non-metal or metalloid to those atoms.", "Electrons between the atoms, as in an electride, count as an atom's unless the density has a maximum there.", "The values leave out spin–orbit coupling."], "structure": {"cell": {"a": 3.251, "c": 9.553}, "sites": [["Mg", "2g", 0, 0, 0.3408], ["Hf", "1a", 0, 0, 0], ["Pd", "1d", 0.5, 0.5, 0.5], ["Pd", "2h", 0.5, 0.5, 0.1663]], "relaxed_in": "r²SCAN", "starting_structure": "a calculated one from the Alexandria database"}, "values": {"mean_charges_e": {"Mg": 1.58, "Hf": 1.71, "Pd": -1.62}, "charges_of_unlike_sites_e": {"Pd1": -1.69, "Pd2": -1.59}, "mean_basin_volumes_Å3": {"Mg": 5.8, "Hf": 13.3, "Pd": 25.4}}, "ground_state": {"method": "r²SCAN", "program": "our DFT code", "energy_above_hull_meV_per_atom": 18, "magnetic_order": "none"}, "notes_on_the_results": {"notes": ["The remaining notes are on the crystal's structure and ground state.", "The crystal lies 18 meV per atom above another structure of this formula, one built by analogy with a form of Mg₂Pd₃Zn, in space group Cmmm."]}, "run_times": {"this_property": ["Our DFT code, r²SCAN single point with Bader charges (6 atoms, 864 k-points): 12 s on 4 vCPUs (AMD EPYC)."]}}